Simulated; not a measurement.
{"formula": "Cs2RuCl4F2", "space_group": "I4/mmm", "property": "effective masses", "method": {"name": "r²SCAN+rVV10 without spin–orbit coupling or phonons, as the bare bands' conductivity masses, averaged over each edge's carriers at 300 K", "program": "The DFT code and BoltzTraP2 26.3.1"}, "notes": ["A carrier's mass is the harmonic mean over directions.", "The distance to the next band is the least at one k-point, among the states within 0.1 eV of the edge.", "The masses are averaged over magnetic domains.", "The moments are held in their order, which a real crystal may have lost at 300 K. Another order, even of nearly the same energy, can halve or double a heavy mass.", "The remaining notes are on the crystal's structure and ground state.", "Without a U, the gap in r²SCAN+rVV10 of a compound with moments on an open d shell can be several times too narrow.", "r²SCAN+rVV10 can choose the wrong magnetic order, or give one to a crystal that really has none."], "caution": "Some of these results are doubtful; see the notes after them.", "structure": {"cell": {"a": 6.977, "c": 10.029}, "sites": [["Cs", "4d", 0, 0.5, 0.25], ["Ru", "2a", 0, 0, 0], ["Cl", "8h", 0.2383, 0.2383, 0], ["F", "4e", 0, 0, 0.1889]], "relaxed_in": "r²SCAN+rVV10", "starting_structure": "a calculated one, made by putting other elements into a structure from the Materials Project or the Crystallography Open Database and relaxing it with the learned potential PET-OMat"}, "values": {"electron_mass_mₑ": 28, "electron_masses_by_direction_mₑ": {"in the ab plane": 37, "along c": 18}, "electron_density_of_states_mass_mₑ": 15, "effective_density_of_conduction_states_at_300_K_per_cm3": 1.4e+21, "distance_to_the_next_conduction_band_of_its_spin_eV": 0.0, "hole_mass_mₑ": 11, "hole_masses_by_direction_mₑ": {"in the ab plane": 8.5, "along c": 25}, "hole_density_of_states_mass_mₑ": 7.9, "effective_density_of_valence_states_at_300_K_per_cm3": 5.6e+20, "distance_to_the_next_valence_band_of_its_spin_eV": 0.55}, "ground_state": {"method": "r²SCAN+rVV10", "program": "dft", "energy_above_hull_meV_per_atom": 14, "magnetic_order": "antiferromagnetic", "kind_of_order_is_decided_in_this_method": false}, "notes_on_the_results": {"notes": ["The gap of these bands, 0.85 eV, is well under HSE06's, 2.35, so their edges may be other states than the real ones, or have other shapes.", "The magnetic cell is twice as large as the crystal's primitive cell. That folds the bands, so the next band can be the same one, brought from another wavevector.", "The remaining notes are on the crystal's structure and ground state.", "The magnetic order is undecided, since the lowest states are too close to rank with confidence.", "The gap depends on the order: in r²SCAN+rVV10 and on the same k-points, another state, with a net moment of 2.0 μB per formula unit, has a gap that is 0.16 eV narrower.", "The ground state leaves out spin–orbit coupling, which is strong on Ru, and can change or remove the moments, and with them the order and any gap."], "on_the_method": {"known_error": "We have no test on magnets or on bands as narrow as its electrons' and holes', whose masses depend strongly on the functional, and whose real carriers often hop as small polarons."}}, "run_times": {"this_property": ["r²SCAN+rVV10 single point with band energies, 4 runs (18 atoms, 108 k-points, spin-polarised): from 25 s (bands at 26 k-points) to 97 s (bands at 320 k-points) on 16 vCPUs (Intel Xeon), summing to 4.1 min.", "BoltzTraP2, band interpolation and Boltzmann transport (18 atoms, 6 bands, 130 irreducible k-points): 3 s on 4 vCPUs (Intel Xeon).", "Together these used 66 vCPU-minutes."]}}